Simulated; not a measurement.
{"formula": "Na4AuSn", "space_group": "Fmmm", "property": "Mössbauer parameters", "of": {"nucleus": "119Sn"}, "method": {"name": "r²SCAN", "program": "dft", "known_error": "In our tests its isomer shifts missed 27 measured ones by 0.12 mm/s on average, and its splittings were typically a quarter off, and too large for tin(II)."}, "notes": ["The parameters are for atoms at rest. Velocities are for the γ ray of 23.87 keV. The splitting has the sign of eQVzz, for the excited level's tabulated quadrupole moment Q of −132 mb (Stone, IAEA, INDC(NDS)-0833, 2021).", "The isomer shift is against CaSnO₃ or SnO₂, from the density at the nucleus by a straight line that is fitted to the measured shifts of 27 sites. How well it ranks similar crystals hasn't been tested.", "Spin–orbit coupling is left out, which can move the gradients at and beside Au and Sn. In our tests it moved some heavy elements' by next to nothing, and Bi's in Bi₂Se₃ by over half."], "structure": {"cell": {"a": 5.434, "b": 9.705, "c": 23.102}, "sites": [["Na", "8h", 0, 0.1641, 0], ["Na", "8i", 0, 0, 0.2956], ["Na", "16m", 0, 0.1679, 0.1356], ["Au", "8f", 0.25, 0.25, 0.25], ["Sn", "8i", 0, 0, 0.435]], "relaxed_in": "r²SCAN", "starting_structure": "a calculated one from the Alexandria database"}, "values": {"sites": {"Sn": {"isomer_shift_mm_per_s": 2.14, "quadrupole_splitting_mm_per_s": -0.62, "Vzz_1e21_V_per_m2": 7.44, "asymmetry": 0.18, "Vzz_axis": "along c (along its bonds to Na and Sn)"}}}, "ground_state": {"method": "r²SCAN", "program": "dft", "energy_above_hull_meV_per_atom": 17, "magnetic_order": "none"}, "notes_on_the_results": {"notes": ["At Sn, a coarser mesh of k-points changes the quadrupole splitting by 0.05 mm/s.", "By Löwdin's projections, Sn's valence shell holds 1.67 s and 3.56 p electrons, of which the p orbital along the axis of Vzz holds 0.98 electrons, and the two across it 1.29 each on average. These counts move charge from anions to cations, so they compare only between sites with like neighbours, and to about 0.03 electron. In our tests such counts followed large changes of a gradient, but not always those of about 10%. In a few test crystals an s electron was worth about +3.6 mm/s of shift, and a p electron −0.4."]}, "run_times": {"this_property": ["r²SCAN single point with electric field gradients, 2 runs (12 atoms): 11 s (324 k-points) and 21 s (768 k-points) on 16 vCPUs (Intel Xeon).", "r²SCAN single point (12 atoms, 324 k-points): 13 s on 16 vCPUs (Intel Xeon).", "Together these used 12 vCPU-minutes."]}}